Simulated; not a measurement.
{"formula": "BaAl4O7", "space_group": "Pnma", "property": "relaxed structure and formation energy", "method": {"name": "r²SCAN", "program": "dft", "known_error": "On oxides and halides in our tests, it missed measured formation enthalpies by 0.07 eV per atom and volumes by 1% on average. Its competing phases and elements may have used one too. Put on one zero, their energies agreed within 0.13 meV per atom in nine of ten, but about one magnetic run in fifty ended in another state."}, "notes": ["The hull is built from a list of measured and predicted phases of these elements, in the same method. Most of those were relaxed by a learned potential and then loosely by DFT, which in a few left the potential's cell as it was.", "A label such as Al1 counts that element's sites, in the structure's order.", "The formation energy is relative to bcc Ba, fcc Al and O₂ molecules.", "The relaxed crystal is itself among the listed phases, one from the Materials Project.", "The gap in r²SCAN is typically 20 to 30% too narrow, by our tests."], "caution": "Some of these results are doubtful; see the notes after them.", "values": {"formation_energy_eV_per_atom": -3.286, "energy_above_hull_meV_per_atom": 40, "cohesive_energy_eV_per_atom": 6.31, "band_gap_eV": 5.06, "gap_is_direct": false, "least_direct_gap_eV": 5.16, "density_g_per_cm3": 3.66, "volume_Å3_per_atom": 13.5, "magnetic_order": "none", "dimensions_of_bonding": 3, "is_polar": false, "nearest_neighbours_Å": {"Al–O": 1.73, "Ba–O": 2.88}, "neighbours": {"Ba": "10 O at 2.88 to 3.45 Å [2 more O at 3.66 Å]", "Al1 and Al2": "4 O at 1.73 to 1.79 Å [AlO₄ tetrahedron, angles 104 to 126°]", "O1": "2 Al at 1.73 Å (123° apart) and 2 Ba at 2.95 and 3.09 Å", "O2 and O3": "2 Al at 1.73 to 1.75 Å (125 to 126° apart) and 2 Ba (1 at 2.88 to 2.92 and 1 at 3.39 to 3.45 Å)", "O4": "3 Al (1 at 1.78 and 2 at 1.79 Å)"}, "shortest_distances_of_other_pairs_Å": {"Al–Al": 3.04, "Ba–Al": 3.6}, "lowest_mixture_of_other_formulas": [{"formula": "Ba2Al6O11", "space_group": "Pnnm", "share_of_atoms": 0.663, "formation_energy_eV_per_atom": -3.328, "structure_is_by_analogy": true}, {"formula": "Ba7Al64O103", "space_group": "P-62m", "share_of_atoms": 0.337, "formation_energy_eV_per_atom": -3.324, "structure_is_from": "the Materials Project"}], "energy_above_that_mixture_meV_per_atom": 40}, "structure": {"cell": {"a": 10.264, "b": 12.891, "c": 4.898}, "sites": [["Ba", "4c", 0.1664, 0.25, 0.2266], ["Al", "8d", 0.0922, 0.6319, 0.2937], ["Al", "8d", 0.1569, 0.0016, 0.7997], ["O", "4c", 0.3384, 0.25, 0.7082], ["O", "8d", 0.0693, 0.1162, 0.8024], ["O", "8d", 0.1097, 0.6134, 0.6454], ["O", "8d", 0.1899, 0.5312, 0.1453]], "relaxed_in": "r²SCAN", "before_relaxation": {"source": "a calculated one from the Materials Project", "space_group": "Pmc2_1", "cell": {"a": 13.047, "b": 4.961, "c": 10.361}, "sites": [["Ba", "2a", 0, 0.017, 0], ["Ba", "2b", 0.5, 0.4734, 0.3246], ["Al", "4c", 0.1183, 0.4533, 0.7601], ["Al", "4c", 0.2488, 0.4524, 0.0108], ["Al", "4c", 0.2514, 0.0514, 0.324], ["Al", "4c", 0.3816, 0.0408, 0.574], ["O", "2a", 0, 0.4615, 0.3282], ["O", "2b", 0.5, 0.0425, 0.0065], ["O", "4c", 0.1345, 0.452, 0.0988], ["O", "4c", 0.1364, 0.1026, 0.7792], ["O", "4c", 0.2178, 0.3951, 0.358], ["O", "4c", 0.2824, 0.1085, 0.9755], ["O", "4c", 0.3624, 0.392, 0.5594], ["O", "4c", 0.3651, 0.0609, 0.2348]]}}, "notes_on_the_results": {"notes": ["DFT reaches this structure both by itself and after a learned potential has taken the relaxation's first steps. No distortion of lower symmetry was looked for, except any that an order of spins or orbitals brings, so the crystal may be unstable against one.", "The crystal's relaxation began in space group Pmc2_1 with 48 atoms in the primitive cell, and ended within 0.03 Å of the higher symmetry of space group Pnma.", "Through its 10 O, Ba shares faces with 2 Ba, edges with 2 Ba and 4 Al, and corners with 12 Al. Through its 4 O, Al1 shares edges with 2 Ba, and corners with 2 Ba and 5 Al (Al–O–Al 117 to 126°). Through its 4 O, Al2 shares corners with 4 Ba and 6 Al (Al–O–Al 117 to 126°).", "Another structure of this formula, one built by analogy with a form of SrAl₄O₇, in space group C2/c, lies 24 meV per atom below the crystal. That structure has a formation energy of −3.310 eV per atom and 13.8 Å³ per atom, and is listed with 24 atoms in its primitive cell. On its own mesh of k-points, that structure's gap is 4.3 eV in r²SCAN.", "No moments survive from a start with parallel spins.", "The band gap is indirect, from a point near k = (0.11, 0, 0.43) to Γ. The least direct gap lies at Γ. Here k is in the reciprocal axes of the conventional cell."]}, "run_times": {"relaxation_and_ground_state": ["The learned potential PET-MAD, first guess at the structure, which DFT may not use (48 atoms): 37 s on 4 vCPUs (Intel Xeon).", "r²SCAN single point, 2 runs (48 atoms, 16 k-points, spin-polarised): 79 to 94 s each on 16 vCPUs (Intel Xeon).", "r²SCAN relaxation, 3 runs (48 atoms): from 16 s (72 k-points, 2 steps) to 29 s (16 k-points, 6 steps) on 16 vCPUs (Intel Xeon), summing to 64 s.", "r²SCAN single point with band energies, 3 runs (48 atoms, 16 k-points): from 14 s (bands at 15 k-points) to 23 s (bands at 46 k-points) on 16 vCPUs (Intel Xeon), summing to 52 s.", "Together these used 80 vCPU-minutes."]}}